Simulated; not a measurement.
{"formula": "La2Ag5Cl12", "space_group": "P-1", "property": "orbital make-up of the electronic states", "method": {"name": "r²SCAN+rVV10, with Löwdin's projections of the states", "program": "our DFT code", "known_error": "In our tests on 61 crystals, our DFT code and VASP agreed within 0.05 eV on a centre and 1 point on a share nine times in ten, but another choice of orbitals often changes a share by 10 to 60% of itself, and typically moves a centre by 0.1 eV, or by 0.3 for an early metal's d and 0.7 for a metal's p."}, "notes": ["Our DFT code projects the states on free atoms' orbitals, made orthogonal by Löwdin's method, and our own script averages over energy, so counts and shares are approximate.", "A shell's centre is the mean energy of the middle 80% of its filled states, over all its element's atoms, and its marks are the means around their 10% and 90% points. Its count includes its share of the bonds, so a formally empty shell has one too.", "Energies are from the Fermi level, and states are counted down to −12 eV, or −17 for La 5d and Cl 3p. A shell may have gaps between its marks, so its centre is a mean and needn't be a level. Weight in a distant band can pull a mark far out, and the centre too.", "Densities of states are of both spins, and are converged to about 5%, except beside narrow peaks and in dips. Those at the Fermi level are averaged over about 0.1 eV, so beside a steep edge they take in its tail.", "The rest of the states lies in shells that aren't named, such as most elements' outer s, or in no orbital, as between the atoms. Most metals' empty p shells aren't projected on, so their neighbours' counts and shares take in part of that weight.", "The d shell of La is wide enough to take in part of the neighbours' states, so its weight in the filled states and at the Fermi level can be too high.", "The f shell of La is empty in the free atom, so its count is mixed in from other states, and its weight in the filled states and at the Fermi level depends much on the projection."], "caution": "The crystal's structure or ground state is in some doubt; see the notes after the results.", "values": {"filled_shells": {"Ag 4d": {"electrons_per_atom": 9.8, "centre_eV": -2.33, "lower_mark_eV": -4.1, "upper_mark_eV": -0.7}, "La 5d": {"electrons_per_atom": 1.5, "centre_eV": null, "lower_mark_eV": null, "upper_mark_eV": -1.6}, "La 4f": {"electrons_per_atom": 0.2, "centre_eV": -2.31, "lower_mark_eV": -3.7, "upper_mark_eV": -0.7}, "Cl 3p": {"electrons_per_atom": 5.5, "centre_eV": -2.84, "lower_mark_eV": -4.4, "upper_mark_eV": -0.9}}, "states_at_the_fermi_level_per_eV_per_atom": 0.24, "mean_states_per_eV_per_atom_in_ranges_from_the_fermi_level": {"−1.5 to 0 eV": 0.8, "−0.3 to 0 eV": 0.54, "0 to 0.3 eV": 0.18, "0 to 1.5 eV": 0.035}, "shares_at_the_fermi_level_percent": {"Cl 3p": 54, "Ag 4d": 44, "the rest": 2}, "states_at_the_fermi_level_per_eV_per_atom_of_its_element": {"Ag 4d": 0.4, "La 5d": 0.008, "La 4f": 0.006, "Cl 3p": 0.21}}, "structure": {"cell": {"a": 7.317, "b": 7.571, "c": 10.757, "alpha": 79.06, "beta": 53.77, "gamma": 73.86}, "sites": [["Ag", "1a", 0, 0, 0], ["Ag", "2i", 0.2127, 0.4133, 0.1373], ["Ag", "2i", 0.2989, 0.8981, 0.1389], ["La", "2i", 0.3821, 0.2992, 0.4297], ["Cl", "2i", 0.1596, 0.6197, 0.3355], ["Cl", "2i", 0.2557, 0.193, 0.9675], ["Cl", "2i", 0.1922, 0.1303, 0.3372], ["Cl", "2i", 0.2429, 1.0144, 0.6703], ["Cl", "2i", 0.3122, 0.6902, -0.0625], ["Cl", "2i", 0.2665, 0.4994, 0.6777]], "relaxed_in": "r²SCAN+rVV10", "starting_structure": "a calculated one from the Alexandria database"}, "ground_state": {"method": "r²SCAN+rVV10", "program": "our DFT code", "energy_above_hull_meV_per_atom": 49, "magnetic_order": "none"}, "notes_on_the_results": {"notes": ["Part of La 5d lies far down, among the s bands, which pull its lower mark down to −14.8 eV, and can pull its centre too, which comes out at −4.80 eV, so neither is given as a value.", "Within 1.5 eV of the Fermi level the density of states, per eV and atom and averaged over about 0.1 eV, is highest (1.24) at the lower end of that range. Within 1.5 eV of the Fermi level it is lowest (0.000) at the upper end of that range.", "The remaining notes are on the crystal's structure and ground state.", "The crystal's relaxation moved far from the starting structure.", "By the formula's charges, there are holes on its Ag or its anions, which r²SCAN+rVV10 may spread too far. So the real crystal may have moments or a gap, as most other salts with such holes do in our calculations."]}, "run_times": {"this_property": ["Our DFT code, r²SCAN+rVV10 single point with density of states (19 atoms, 100 k-points, 720-point k-mesh for the density of states): 2.3 min on 16 vCPUs (Intel Xeon)."]}}